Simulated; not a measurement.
{"formula": "CaAl2Te4", "space_group": "Cccm", "property": "spin–orbit splittings at the band edges", "method": {"name": "r²SCAN with spin–orbit coupling", "program": "dft", "known_error": "In our tests on 11 semiconductors with no atom heavier than tellurium, r²SCAN's split-off energies were typically 5% under the measured ones (in Carrier and Wei, arXiv:cond-mat/0403409), while its gaps are usually too narrow, and its spin splittings have had only one test against measurement (Sakano et al., arXiv:1205.3005)."}, "notes": ["The bands, and so the gap, were made self-consistent with spin–orbit coupling, with no atom moved.", "The crystal has an inversion, which with time reversal keeps every level twofold, so no band's spins are split.", "Coordinates of k are in the reciprocal axes of the conventional cell.", "The remaining notes are on the crystal's structure and ground state.", "The gap in r²SCAN+rVV10 is typically 20 to 30% too narrow, by our tests.", "With spin–orbit coupling a gap in r²SCAN+rVV10 is usually too narrow, so it needn't be nearer the real one than the gap without."], "values": {"r²SCAN_gap_without_the_coupling_eV": 1.78, "r²SCAN_gap_with_the_coupling_eV": 1.66, "valence_top_at": "near k = (0, 0, 0.42)", "conduction_bottom_at": "zone-boundary point k = (0, 1, 0)", "valence_spin_splitting_meV": 0, "valence_spin_splitting_coefficient_α_eV_Å": 0, "conduction_spin_splitting_meV": 0, "conduction_spin_splitting_coefficient_α_eV_Å": 0}, "structure": {"cell": {"a": 6.725, "b": 11.442, "c": 11.448}, "sites": [["Ca", "4a", 0, 0, 0.25], ["Al", "8l", 0.0013, 0.2594, 0], ["Te", "8k", 0.25, 0.25, 0.1769], ["Te", "8l", 0.2346, 0.9262, 0]], "relaxed_in": "r²SCAN+rVV10", "starting_structure": "a calculated one from the Alexandria database"}, "ground_state": {"method": "r²SCAN+rVV10", "program": "dft", "energy_above_hull_meV_per_atom": 8, "magnetic_order": "none"}, "notes_on_the_results": {"notes": ["Without the coupling, neither edge is a threefold level that lies clear of the other bands, so no split-off energy is given."]}, "run_times": {"this_property": ["r²SCAN single point, 2 runs (14 atoms): 14 s (24 k-points) and 20 s (108 k-points) on 4 vCPUs (AMD EPYC).", "r²SCAN single point with band energies (14 atoms, 24 k-points, bands at 45 k-points): 10 s on 16 vCPUs (AMD EPYC).", "r²SCAN single point with band energies, 2 runs (14 atoms, 24 k-points): 19 s (bands at 19 k-points) and 26 s (bands at 17 k-points) on 4 vCPUs (AMD EPYC).", "r²SCAN+SOC single point with band energies (14 atoms, 24 k-points, with a search for the band edges over many further k-points): 20 s on 16 vCPUs (AMD EPYC).", "Together these used 13 vCPU-minutes."]}}